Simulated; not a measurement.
{"formula": "InGaVF6", "space_group": "P312", "property": "surface energy and band edges", "of": {"face": "(1 0 -1 1)", "terminations": ["F, with F at 0.19 Å and V at 0.66 Å beneath it as cut", "F, with F at 0.09 Å and Ga at 0.56 Å beneath it as cut"]}, "method": {"name": "r²SCAN+U (U = 1 eV on V) on a slab", "program": "dft"}, "notes": ["The cut breaks 5.0 In–F (2.75 Å), 2.5 Ga–F (1.90 Å) and 2.5 V–F (2.09 Å) bonds per nm², for the two new faces together.", "The slab's two sides differ, so its energy and stress are their means, and any pair of numbers is in the order of the terminations.", "With a U, the d or f electrons at a face may have several states, and no other was sought.", "The slab is bare and stoichiometric. A learned potential (PET-OMat) chose its cut.", "The remaining notes are on the crystal's structure and ground state.", "In our tests on five chlorides and bromides, the gap in r²SCAN with a U was up to 1.5 eV too narrow. We have tested no fluoride, whose gap may be several eV too narrow.", "r²SCAN+U can choose the wrong magnetic order, or give one to a crystal that really has none."], "caution": "Some of these results are doubtful; see the notes after them.", "structure": {"cell": {"a": 5.356, "c": 5.915}, "sites": [["In", "1a", 0, 0, 0], ["Ga", "1d", "1/3", "2/3", 0.5], ["V", "1f", "2/3", "1/3", 0.5], ["F", "6l", 0.0262, 0.384, 0.3212]], "relaxed_in": "r²SCAN+U (U = 1 eV on V)", "starting_structure": "a calculated one from the Alexandria database", "slab": {"atoms": 54, "thickness_A": 21.9, "surface_cell": {"a": 5.36, "b": 7.98, "gamma": 109.6}}}, "values": {"mean_surface_energy_J_per_m2": null, "ionisation_energy_eV": null, "electron_affinity_eV": null}, "ground_state": {"method": "r²SCAN+U", "program": "dft", "energy_above_hull_meV_per_atom": 40, "magnetic_order": "antiferromagnetic", "kind_of_order_is_decided_in_this_method": false}, "notes_on_the_results": {"notes": ["As cut, the slab has an electric field inside, from a polar cut or from charge that passes between its sides, and it wasn't relaxed. Another termination of this face needn't have one. Such a field tilts a slab's levels, and makes its energy depend on its thickness. So its figures are unreliable, and none is given as a value.", "The remaining notes are on the crystal's structure and ground state.", "The magnetic order is undecided, since the lowest states are too close to rank with confidence.", "The gap depends on the order: in r²SCAN+U and on the same k-points, another state, with a net moment of 3.0 μB per formula unit, has a gap that is 0.07 eV narrower."], "on_the_method": {"known_error": "None applies, since it gives no value."}}, "run_times": {"this_property": ["The learned potential PET-OMat, first guess at the structure, which DFT may not use (18 atoms): 7 s on 4 vCPUs (Intel Xeon).", "The learned potential PET-OMat, screening and relaxations of candidate slabs, 7 runs: from 9 s (at most 96 atoms) to 4.2 min (at most 200 atoms, 1 face) on 16 vCPUs, summing to 18 min.", "r²SCAN+U relaxation in a fixed cell, 8 runs (spin-polarised, cell with vacuum): from 40 s (36 atoms, 6 k-points, 5 steps) to 17 min (216 atoms, 2 k-points, 14 steps) on 16 vCPUs (AMD EPYC), summing to 40 min.", "r²SCAN+U single point, 25 runs (spin-polarised): from 11 s (18 atoms, 54 k-points) to 29 min (216 atoms, 3 k-points, cell with vacuum) on 16 vCPUs (AMD EPYC), summing to 1.7 h.", "r²SCAN+U single point, 2 runs (18 atoms, spin-polarised): 34 s (48 k-points) and 36 s (40 k-points) on 4 vCPUs (AMD EPYC).", "r²SCAN+U single point, 3 runs (spin-polarised, cell with vacuum): from 27 min (144 atoms, 30 k-points) to 93 min (216 atoms, 18 k-points) on 32 vCPUs, summing to 2.8 h.", "r²SCAN+U single point with band energies, 4 runs (spin-polarised, cell with vacuum): from 88 s (54 atoms, 12 k-points, bands at 18 k-points) to 15 min (216 atoms, 3 k-points, bands at 9 k-points) on 16 vCPUs (AMD EPYC), summing to 29 min.", "r²SCAN+U single point with band energies (18 atoms, 30 k-points, bands at 1 k-point, spin-polarised): 23 s on 4 vCPUs (AMD EPYC).", "HSE06 single point with band energies (18 atoms, 30 k-points, bands at 3 k-points, spin-polarised): 75 s on 16 vCPUs (AMD EPYC).", "HSE06 single point, 3 runs (spin-polarised, cell with vacuum): from 1.9 min (36 atoms, 6 k-points) to 12 min (72 atoms, 4 k-points) on 16 vCPUs (AMD EPYC), summing to 21 min.", "Together these used 147 vCPU-hours.", "These runs were for 9 cuts of its faces together."]}}